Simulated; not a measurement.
{"material": "amorphous Al₀.₈La₀.₂O₁.₀₉N₀.₂₇ on 4H-SiC", "family": "amorphous insulators on GaN and silicon carbide", "design": {"channel": "4H-SiC", "host": "Al", "guest": "La", "share": 0.2, "nitrogen": 0.2}, "what": "one periodic stack of amorphous Al₀.₈La₀.₂O₁.₀₉N₀.₂₇ and 4H-SiC(0001), with two interfaces", "formula": "Al38La9C120H24N15O60Si120", "method": "Quenched from the melt with the learned potential PET-MAD, and partly relaxed in r²SCAN with the channel's inner planes held. The barriers use this stack's line-up, HSE06 edges for the channel, and dielectric-dependent PBE0 edges for the vibrating glass. The channel is two mirrored halves, whose backs are capped with hydrogen and face each other across a gap.", "check_against_measurements": {"summary": "Barriers for holes were compared with 18 photoemission values from three groups, mostly of simple oxides on GaN. A change of insulator within one group's values was 0.63 eV off, against 1.03 eV for predicting no change, but among the metal oxides alone it was hardly better than predicting no change. Barriers for electrons failed the same check (1.6 eV off, no better than no change), and oxynitrides, the interface's own dipole and the other properties are unchecked.", "properties": {"barrier for holes": {"bar": "missed, with an error in a change of 0.63 eV, where 0.5 was allowed and predicting no change gives 1.03", "least_change_taken_as_resolved": "0.65 eV"}}, "failed": {"barrier for electrons": "an error in a change of 1.63 eV, against a bar of 0.50 and 1.60 for predicting no change"}}, "known_limit": "Against 12 measured cases on GaN and SiC, ten of this method's conduction edges were within about 0.8 eV, as often high as low. MgO's was about 3 eV too low, and that of an oxide of Al and Ti 1.5 eV too high. So a change in the barrier for electrons between insulators was no better than predicting none.", "caveats": ["By our own rule, a cell is partly crystallised if its cations' strongest Bragg peak is over half a perfect crystal's. Glassy ones have 0.15 to 0.4 of it, and some lie between.", "The hybrid's gaps of these glasses can miss those of real films by about 2 eV either way. Silica's is 9.9 eV against a measured 8.9 (Afanas'ev and Stesmans, 2000), and MgO's barriers on GaN are 2.3 eV for holes and 0.1 for electrons, against a measured 1.2 and 2.8 (Supardan and colleagues, 2019)."], "against_photoemission": "This very pair wasn't compared. In the check's Al₂O₃ on 4H-SiC, the insulator's conduction edge over the channel's valence edge is 0.82 eV below one group's measured value, and the barrier for holes is 0.71 eV above one group's measured value. Nitrogen moves the valence edge, and this design may miss by another amount.", "quench_ps": 13.8, "partly_crystallised": false, "strongest_bragg_peak_of_the_cations": 0.207, "barriers_ev": {"electrons": 1.23, "holes": 0.922}, "r2scan_gap_at_one_k_point_ev": 1.788, "largest_force_left_ev_angstrom": 0.09, "structure_from_learned_potential": {"lattice_angstrom": [[9.228, 5.328, 0.0], [-9.228, 5.328, 0.0], [0.0, 0.0, 45.247]], "sites_fractional": [["Si", 0.0011, 0.5058, 0.6066], ["Si", 0.1648, 0.8332, 0.6061], ["Si", 0.0027, 0.0028, 0.6046], ["Si", 0.168, 0.333, 0.6069], ["Si", 0.335, 0.6739, 0.6078], ["Si", 0.3358, 0.1653, 0.6074], ["Si", 0.501, 0.4981, 0.6057], ["Si", 0.6703, 0.8365, 0.6032], ["Si", 0.505, 0.004, 0.6058], ["Si", 0.6713, 0.3369, 0.6054], ["Si", 0.8352, 0.6687, 0.6038], ["Si", 0.8341, 0.1673, 0.6043], ["C", 0.1672, 0.6687, 0.5925], ["C", 0.3334, 0.9985, 0.5928], ["C", 0.1698, 0.1684, 0.5922], ["C", 0.334, 0.5031, 0.5939], ["C", 0.5019, 0.8351, 0.5917], ["C", 0.5007, 0.3322, 0.5918], ["C", 0.667, 0.6663, 0.5917], ["C", 0.8376, 0.0032, 0.5904], ["C", 0.6695, 0.1691, 0.591], ["C", 0.8366, 0.5039, 0.5911], ["C", 0.0012, 0.8357, 0.5914], ["C", 0.0024, 0.3373, 0.5933], ["Si", 0.1668, 0.6671, 0.5504], ["Si", 0.3333, 0.9998, 0.5505], ["Si", 0.1676, 0.1672, 0.5503], ["Si", 0.3332, 0.5005, 0.5509], ["Si", 0.4997, 0.8336, 0.55], ["Si", 0.4996, 0.3325, 0.5503], ["Si", 0.6663, 0.6659, 0.5497], ["Si", 0.8342, 0.0009, 0.5492], ["Si", 0.6667, 0.1668, 0.5498], ["Si", 0.8339, 0.5005, 0.5497], ["Si", 0.0005, 0.8338, 0.5496], ["Si", 0.0005, 0.3344, 0.5505], ["C", 0.1667, 0.5, 0.5362], ["C", 0.3333, 0.8333, 0.5362], ["C", 0.1667, 1.0, 0.5362], ["C", 0.3333, 0.3333, 0.5362], ["C", 0.5, 0.6667, 0.5362], ["C", 0.5, 0.1667, 0.5362], ["C", 0.6667, 0.5, 0.5362], ["C", 0.8333, 0.8333, 0.5362], ["C", 0.6667, 1.0, 0.5362], ["C", 0.8333, 0.3333, 0.5362], ["C", 0.0, 0.6667, 0.5362], ["C", 0.0, 0.1667, 0.5362], ["Si", 0.1667, 0.5, 0.4944], ["Si", 0.3333, 0.8333, 0.4944], ["Si", 0.1667, 1.0, 0.4944], ["Si", 0.3333, 0.3333, 0.4944], ["Si", 0.5, 0.6667, 0.4944], ["Si", 0.5, 0.1667, 0.4944], ["Si", 0.6667, 0.5, 0.4944], ["Si", 0.8333, 0.8333, 0.4944], ["Si", 0.6667, 1.0, 0.4944], ["Si", 0.8333, 0.3333, 0.4944], ["Si", 0.0, 0.6667, 0.4944], ["Si", 0.0, 0.1667, 0.4944], ["C", 0.1667, 0.6667, 0.4804], ["C", 0.3333, 0.0, 0.4804], ["C", 0.1667, 0.1667, 0.4804], ["C", 0.3333, 0.5, 0.4804], ["C", 0.5, 0.8333, 0.4804], ["C", 0.5, 0.3333, 0.4804], ["C", 0.6667, 0.6667, 0.4804], ["C", 0.8333, 0.0, 0.4804], ["C", 0.6667, 0.1667, 0.4804], ["C", 0.8333, 0.5, 0.4804], ["C", 0.0, 0.8333, 0.4804], ["C", 0.0, 0.3333, 0.4804], ["Si", 0.1667, 0.6667, 0.4387], ["Si", 0.3333, 0.0, 0.4387], ["Si", 0.1667, 0.1667, 0.4387], ["Si", 0.3333, 0.5, 0.4387], ["Si", 0.5, 0.8333, 0.4387], ["Si", 0.5, 0.3333, 0.4387], ["Si", 0.6667, 0.6667, 0.4387], ["Si", 0.8333, 0.0, 0.4387], ["Si", 0.6667, 0.1667, 0.4387], ["Si", 0.8333, 0.5, 0.4387], ["Si", 0.0, 0.8333, 0.4387], ["Si", 0.0, 0.3333, 0.4387], ["C", 1.0, 0.5, 0.4249], ["C", 0.1667, 0.8333, 0.4249], ["C", 0.0, 0.0, 0.4249], ["C", 0.1667, 0.3333, 0.4249], ["C", 0.3333, 0.6667, 0.4249], ["C", 0.3333, 0.1667, 0.4249], ["C", 0.5, 0.5, 0.4249], ["C", 0.6667, 0.8333, 0.4249], ["C", 0.5, 1.0, 0.4249], ["C", 0.6667, 0.3333, 0.4249], ["C", 0.8333, 0.6667, 0.4249], ["C", 0.8333, 0.1667, 0.4249], ["Si", 1.0, 0.5, 0.3831], ["Si", 0.1667, 0.8333, 0.3831], ["Si", 0.0, 0.0, 0.3831], ["Si", 0.1667, 0.3333, 0.3831], ["Si", 0.3333, 0.6667, 0.3831], ["Si", 0.3333, 0.1667, 0.3831], ["Si", 0.5, 0.5, 0.3831], ["Si", 0.6667, 0.8333, 0.3831], ["Si", 0.5, 1.0, 0.3831], ["Si", 0.6667, 0.3333, 0.3831], ["Si", 0.8333, 0.6667, 0.3831], ["Si", 0.8333, 0.1667, 0.3831], ["C", 0.1667, 0.6667, 0.3691], ["C", 0.3333, 0.0, 0.3691], ["C", 0.1667, 0.1667, 0.3691], ["C", 0.3333, 0.5, 0.3691], ["C", 0.5, 0.8333, 0.3691], ["C", 0.5, 0.3333, 0.3691], ["C", 0.6667, 0.6667, 0.3691], ["C", 0.8333, 0.0, 0.3691], ["C", 0.6667, 0.1667, 0.3691], ["C", 0.8333, 0.5, 0.3691], ["C", 0.0, 0.8333, 0.3691], ["C", 0.0, 0.3333, 0.3691], ["H", 0.1667, 0.6667, 0.3455], ["H", 0.3333, 0.0, 0.3455], ["H", 0.1667, 0.1667, 0.3455], ["H", 0.3333, 0.5, 0.3455], ["H", 0.5, 0.8333, 0.3455], ["H", 0.5, 0.3333, 0.3455], ["H", 0.6667, 0.6667, 0.3455], ["H", 0.8333, 0.0, 0.3455], ["H", 0.6667, 0.1667, 0.3455], ["H", 0.8333, 0.5, 0.3455], ["H", 0.0, 0.8333, 0.3455], ["H", 0.0, 0.3333, 0.3455], ["Si", 0.9962, 0.4996, 0.9991], ["Si", 0.1688, 0.839, 0.0014], ["Si", 0.9974, 0.0012, 0.0021], ["Si", 0.1656, 0.3379, 0.9982], ["Si", 0.3328, 0.6684, 0.0003], ["Si", 0.3284, 0.1704, 0.0023], ["Si", 0.5082, 0.5053, 0.9957], ["Si", 0.6652, 0.835, 0.9989], ["Si", 0.4923, 0.0021, 0.9976], ["Si", 0.6636, 0.3307, 0.002], ["Si", 0.8351, 0.6718, 0.9993], ["Si", 0.8319, 0.1664, 0.9983], ["C", 0.1646, 0.6673, 0.0133], ["C", 0.3326, 0.0035, 0.015], ["C", 0.162, 0.1711, 0.0149], ["C", 0.3368, 0.5021, 0.0118], ["C", 0.4983, 0.8373, 0.0126], ["C", 0.4989, 0.3372, 0.0141], ["C", 0.6679, 0.6701, 0.0134], ["C", 0.8304, 0.0011, 0.014], ["C", 0.6639, 0.1631, 0.0135], ["C", 0.8323, 0.5023, 0.0137], ["C", 0.0007, 0.835, 0.0149], ["C", 0.9982, 0.3352, 0.0131], ["Si", 0.1666, 0.6664, 0.0555], ["Si", 0.3338, 0.0007, 0.056], ["Si", 0.1657, 0.1679, 0.056], ["Si", 0.3346, 0.5005, 0.0546], ["Si", 0.4997, 0.8341, 0.0549], ["Si", 0.5, 0.335, 0.0555], ["Si", 0.6666, 0.6668, 0.0549], ["Si", 0.8324, 0.0002, 0.0555], ["Si", 0.666, 0.1652, 0.0553], ["Si", 0.8334, 0.5007, 0.0554], ["Si", 0.9998, 0.8333, 0.0561], ["Si", 0.9995, 0.3334, 0.055], ["C", 0.1667, 0.5, 0.0694], ["C", 0.3333, 0.8333, 0.0694], ["C", 0.1667, 1.0, 0.0694], ["C", 0.3333, 0.3333, 0.0694], ["C", 0.5, 0.6667, 0.0694], ["C", 0.5, 0.1667, 0.0694], ["C", 0.6667, 0.5, 0.0694], ["C", 0.8333, 0.8333, 0.0694], ["C", 0.6667, 1.0, 0.0694], ["C", 0.8333, 0.3333, 0.0694], ["C", 0.0, 0.6667, 0.0694], ["C", 0.0, 0.1667, 0.0694], ["Si", 0.1667, 0.5, 0.1113], ["Si", 0.3333, 0.8333, 0.1113], ["Si", 0.1667, 1.0, 0.1113], ["Si", 0.3333, 0.3333, 0.1113], ["Si", 0.5, 0.6667, 0.1113], ["Si", 0.5, 0.1667, 0.1113], ["Si", 0.6667, 0.5, 0.1113], ["Si", 0.8333, 0.8333, 0.1113], ["Si", 0.6667, 1.0, 0.1113], ["Si", 0.8333, 0.3333, 0.1113], ["Si", 0.0, 0.6667, 0.1113], ["Si", 0.0, 0.1667, 0.1113], ["C", 0.1667, 0.6667, 0.1252], ["C", 0.3333, 0.0, 0.1252], ["C", 0.1667, 0.1667, 0.1252], ["C", 0.3333, 0.5, 0.1252], ["C", 0.5, 0.8333, 0.1252], ["C", 0.5, 0.3333, 0.1252], ["C", 0.6667, 0.6667, 0.1252], ["C", 0.8333, 0.0, 0.1252], ["C", 0.6667, 0.1667, 0.1252], ["C", 0.8333, 0.5, 0.1252], ["C", 0.0, 0.8333, 0.1252], ["C", 0.0, 0.3333, 0.1252], ["Si", 0.1667, 0.6667, 0.167], ["Si", 0.3333, 0.0, 0.167], ["Si", 0.1667, 0.1667, 0.167], ["Si", 0.3333, 0.5, 0.167], ["Si", 0.5, 0.8333, 0.167], ["Si", 0.5, 0.3333, 0.167], ["Si", 0.6667, 0.6667, 0.167], ["Si", 0.8333, 0.0, 0.167], ["Si", 0.6667, 0.1667, 0.167], ["Si", 0.8333, 0.5, 0.167], ["Si", 0.0, 0.8333, 0.167], ["Si", 0.0, 0.3333, 0.167], ["C", 1.0, 0.5, 0.1807], ["C", 0.1667, 0.8333, 0.1807], ["C", 0.0, 0.0, 0.1807], ["C", 0.1667, 0.3333, 0.1807], ["C", 0.3333, 0.6667, 0.1807], ["C", 0.3333, 0.1667, 0.1807], ["C", 0.5, 0.5, 0.1807], ["C", 0.6667, 0.8333, 0.1807], ["C", 0.5, 1.0, 0.1807], ["C", 0.6667, 0.3333, 0.1807], ["C", 0.8333, 0.6667, 0.1807], ["C", 0.8333, 0.1667, 0.1807], ["Si", 1.0, 0.5, 0.2226], ["Si", 0.1667, 0.8333, 0.2226], ["Si", 0.0, 0.0, 0.2226], ["Si", 0.1667, 0.3333, 0.2226], ["Si", 0.3333, 0.6667, 0.2226], ["Si", 0.3333, 0.1667, 0.2226], ["Si", 0.5, 0.5, 0.2226], ["Si", 0.6667, 0.8333, 0.2226], ["Si", 0.5, 1.0, 0.2226], ["Si", 0.6667, 0.3333, 0.2226], ["Si", 0.8333, 0.6667, 0.2226], ["Si", 0.8333, 0.1667, 0.2226], ["C", 0.1667, 0.6667, 0.2365], ["C", 0.3333, 0.0, 0.2365], ["C", 0.1667, 0.1667, 0.2365], ["C", 0.3333, 0.5, 0.2365], ["C", 0.5, 0.8333, 0.2365], ["C", 0.5, 0.3333, 0.2365], ["C", 0.6667, 0.6667, 0.2365], ["C", 0.8333, 0.0, 0.2365], ["C", 0.6667, 0.1667, 0.2365], ["C", 0.8333, 0.5, 0.2365], ["C", 0.0, 0.8333, 0.2365], ["C", 0.0, 0.3333, 0.2365], ["H", 0.1667, 0.6667, 0.2602], ["H", 0.3333, 0.0, 0.2602], ["H", 0.1667, 0.1667, 0.2602], ["H", 0.3333, 0.5, 0.2602], ["H", 0.5, 0.8333, 0.2602], ["H", 0.5, 0.3333, 0.2602], ["H", 0.6667, 0.6667, 0.2602], ["H", 0.8333, 0.0, 0.2602], ["H", 0.6667, 0.1667, 0.2602], ["H", 0.8333, 0.5, 0.2602], ["H", 0.0, 0.8333, 0.2602], ["H", 0.0, 0.3333, 0.2602], ["O", 0.0206, 0.9673, 0.8043], ["N", 0.8519, 0.6893, 0.9607], ["O", 0.1546, 0.9357, 0.7444], ["O", 0.3037, 0.9381, 0.6894], ["Al", 0.2656, 0.7757, 0.8426], ["N", 0.0158, 0.6517, 0.9114], ["Al", 0.3855, 0.8536, 0.6658], ["Al", 0.9796, 0.8385, 0.7289], ["O", 0.7375, 0.1473, 0.7845], ["O", 0.8868, 0.9269, 0.7384], ["O", 0.58, 0.4105, 0.7411], ["N", 0.5198, 0.0136, 0.6437], ["O", 0.8683, 0.1975, 0.9005], ["O", 0.9468, 0.294, 0.6868], ["Al", 0.6351, 0.1689, 0.8312], ["O", 0.2684, 0.5092, 0.8921], ["Al", 0.3454, 0.3357, 0.6652], ["Al", 0.9288, 0.5584, 0.7263], ["N", 0.6835, 0.3446, 0.6425], ["N", 0.8683, 0.6629, 0.7476], ["O", 0.5936, 0.4986, 0.8664], ["O", 0.6126, 0.2328, 0.8654], ["O", 0.8794, 0.3082, 0.8437], ["Al", 0.2774, 0.3965, 0.7995], ["Al", 0.0227, 0.4227, 0.8203], ["O", 0.2443, 0.1116, 0.8409], ["O", 0.1592, 0.5708, 0.8401], ["Al", 0.555, 0.9934, 0.7799], ["Al", 0.5117, 0.6636, 0.6951], ["La", 0.9619, 0.7171, 0.8], ["O", 0.0945, 0.316, 0.8091], ["N", 0.4321, 0.956, 0.7484], ["O", 0.0027, 0.844, 0.6866], ["Al", 0.1797, 0.003, 0.6686], ["N", 0.3383, 0.1603, 0.6458], ["O", 0.6598, 0.3194, 0.9664], ["Al", 0.5573, 0.0109, 0.7169], ["O", 0.6844, 0.7702, 0.8431], ["O", 0.6924, 0.8534, 0.6391], ["Al", 0.2553, 0.8653, 0.7275], ["Al", 0.3112, 0.0535, 0.9399], ["O", 0.8335, 0.161, 0.9624], ["N", 0.4586, 0.2003, 0.9194], ["O", 0.3899, 0.4836, 0.8308], ["O", 0.4667, 0.0017, 0.9615], ["O", 0.258, 0.8258, 0.879], ["O", 0.3649, 0.4856, 0.6914], ["Al", 0.859, 0.1545, 0.8635], ["O", 0.6105, 0.6081, 0.7884], ["O", 0.1598, 0.3431, 0.9624], ["O", 0.6606, 0.8262, 0.9632], ["O", 0.5171, 0.346, 0.6852], ["Al", 0.883, 0.5544, 0.94], ["O", 0.2013, 0.8254, 0.8125], ["Al", 0.099, 0.8269, 0.8904], ["O", 0.8158, 0.3631, 0.7399], ["Al", 0.6765, 0.9915, 0.6608], ["Al", 0.5906, 0.8621, 0.8325], ["O", 0.7256, 0.44, 0.9193], ["O", 0.1727, 0.8527, 0.9649], ["La", 0.3064, 0.0644, 0.7925], ["Al", 0.6888, 0.6998, 0.9433], ["O", 0.3136, 0.1707, 0.9672], ["O", 0.0145, 0.2543, 0.7415], ["O", 0.9396, 0.4687, 0.7926], ["Al", 0.8355, 0.8392, 0.6636], ["O", 0.9366, 0.0388, 0.8625], ["La", 0.4166, 0.267, 0.8735], ["O", 0.9995, 0.9976, 0.6419], ["O", 0.7276, 0.0412, 0.7322], ["N", 0.9757, 0.8117, 0.8602], ["N", 0.5402, 0.5152, 0.9581], ["N", 0.1384, 0.9768, 0.917], ["N", 0.8308, 0.5062, 0.6896], ["O", 0.1124, 0.6839, 0.7169], ["O", 0.8397, 0.6781, 0.6415], ["O", 0.2725, 0.2564, 0.7783], ["Al", 0.7689, 0.3298, 0.7806], ["O", 0.4194, 0.7493, 0.8465], ["Al", 0.6685, 0.5204, 0.6674], ["La", 0.9297, 0.0904, 0.7795], ["O", 0.3324, 0.698, 0.6434], ["Al", 0.5035, 0.6779, 0.7736], ["Al", 0.0219, 0.8555, 0.9467], ["O", 0.5828, 0.7033, 0.7373], ["Al", 0.5263, 0.189, 0.6621], ["N", 0.64, 0.1836, 0.6955], ["Al", 0.859, 0.2295, 0.722], ["Al", 0.6141, 0.5789, 0.8304], ["Al", 0.5577, 0.3666, 0.9416], ["Al", 0.0587, 0.9929, 0.8428], ["O", 0.6935, 0.0384, 0.8458], ["O", 0.9906, 0.5177, 0.6436], ["O", 0.9935, 0.989, 0.966], ["Al", 0.0075, 0.1751, 0.6676], ["O", 0.6192, 0.2845, 0.8032], ["O", 0.4843, 0.0076, 0.8148], ["La", 0.0295, 0.1635, 0.9298], ["N", 0.5325, 0.8562, 0.6912], ["La", 0.6558, 0.1563, 0.9253], ["La", 0.2129, 0.6336, 0.9247], ["La", 0.2544, 0.3318, 0.7322], ["Al", 0.6483, 0.3482, 0.713], ["Al", 0.674, 0.5902, 0.752], ["O", 0.5041, 0.4879, 0.642], ["O", 0.7714, 0.5652, 0.8251], ["Al", 0.7359, 0.8851, 0.7163], ["O", 0.1437, 0.8251, 0.6433], ["N", 0.6929, 0.6965, 0.687], ["Al", 0.9851, 0.6715, 0.6663], ["O", 0.1669, 0.1682, 0.6867], ["O", 0.7606, 0.7855, 0.9089], ["O", 0.8373, 0.9998, 0.6828], ["O", 0.58, 0.8465, 0.7919], ["O", 0.835, 0.158, 0.6412], ["Al", 0.3134, 0.5606, 0.8557], ["La", 0.8139, 0.494, 0.8697], ["Al", 0.8204, 0.8307, 0.8726], ["O", 0.9915, 0.5055, 0.9627], ["O", 0.3279, 0.5336, 0.7718], ["O", 0.1655, 0.3151, 0.6435], ["Al", 0.84, 0.3602, 0.666]]}, "structure_after_r2scan": {"lattice_angstrom": [[9.228, 5.328, 0.0], [-9.228, 5.328, 0.0], [0.0, 0.0, 45.247]], "sites_fractional": [["Si", 0.0002, 0.5035, 0.6061], ["Si", 0.1631, 0.8309, 0.6059], ["Si", 0.0006, 0.0002, 0.6046], ["Si", 0.1664, 0.3303, 0.6071], ["Si", 0.3335, 0.6712, 0.6076], ["Si", 0.3345, 0.1626, 0.6077], ["Si", 0.4997, 0.4955, 0.6059], ["Si", 0.6687, 0.834, 0.6033], ["Si", 0.5033, 0.001, 0.6059], ["Si", 0.6703, 0.3343, 0.6055], ["Si", 0.8335, 0.6663, 0.6036], ["Si", 0.8324, 0.1645, 0.6042], ["C", 0.1663, 0.6668, 0.5923], ["C", 0.3323, 0.9964, 0.5927], ["C", 0.1686, 0.166, 0.5923], ["C", 0.3328, 0.5007, 0.594], ["C", 0.5007, 0.8328, 0.5917], ["C", 0.4996, 0.3301, 0.5918], ["C", 0.6655, 0.6642, 0.5917], ["C", 0.8359, 0.0008, 0.5903], ["C", 0.668, 0.1666, 0.591], ["C", 0.8353, 0.5017, 0.591], ["C", 0.9996, 0.8337, 0.5913], ["C", 0.001, 0.3348, 0.5932], ["Si", 0.1666, 0.6668, 0.5503], ["Si", 0.3331, 0.9994, 0.5506], ["Si", 0.1674, 0.1666, 0.5504], ["Si", 0.333, 0.5001, 0.551], ["Si", 0.4997, 0.8332, 0.5501], ["Si", 0.4994, 0.332, 0.5504], ["Si", 0.666, 0.6656, 0.5498], ["Si", 0.834, 0.0005, 0.5493], ["Si", 0.6665, 0.1664, 0.5498], ["Si", 0.8336, 0.5001, 0.5497], ["Si", 0.0002, 0.8336, 0.5496], ["Si", 0.0003, 0.3339, 0.5505], ["C", 0.1667, 0.5, 0.5362], ["C", 0.3333, 0.8333, 0.5362], ["C", 0.1667, 1.0, 0.5362], ["C", 0.3333, 0.3333, 0.5362], ["C", 0.5, 0.6667, 0.5362], ["C", 0.5, 0.1667, 0.5362], ["C", 0.6667, 0.5, 0.5362], ["C", 0.8333, 0.8333, 0.5362], ["C", 0.6667, 1.0, 0.5362], ["C", 0.8333, 0.3333, 0.5362], ["C", 0.0, 0.6667, 0.5362], ["C", 0.0, 0.1667, 0.5362], ["Si", 0.1667, 0.5, 0.4944], ["Si", 0.3333, 0.8333, 0.4944], ["Si", 0.1667, 1.0, 0.4944], ["Si", 0.3333, 0.3333, 0.4944], ["Si", 0.5, 0.6667, 0.4944], ["Si", 0.5, 0.1667, 0.4944], ["Si", 0.6667, 0.5, 0.4944], ["Si", 0.8333, 0.8333, 0.4944], ["Si", 0.6667, 1.0, 0.4944], ["Si", 0.8333, 0.3333, 0.4944], ["Si", 0.0, 0.6667, 0.4944], ["Si", 0.0, 0.1667, 0.4944], ["C", 0.1667, 0.6667, 0.4804], ["C", 0.3333, 0.0, 0.4804], ["C", 0.1667, 0.1667, 0.4804], ["C", 0.3333, 0.5, 0.4804], ["C", 0.5, 0.8333, 0.4804], ["C", 0.5, 0.3333, 0.4804], ["C", 0.6667, 0.6667, 0.4804], ["C", 0.8333, 0.0, 0.4804], ["C", 0.6667, 0.1667, 0.4804], ["C", 0.8333, 0.5, 0.4804], ["C", 0.0, 0.8333, 0.4804], ["C", 0.0, 0.3333, 0.4804], ["Si", 0.1667, 0.6667, 0.4387], ["Si", 0.3333, 0.0, 0.4387], ["Si", 0.1667, 0.1667, 0.4387], ["Si", 0.3333, 0.5, 0.4387], ["Si", 0.5, 0.8333, 0.4387], ["Si", 0.5, 0.3333, 0.4387], ["Si", 0.6667, 0.6667, 0.4387], ["Si", 0.8333, 0.0, 0.4387], ["Si", 0.6667, 0.1667, 0.4387], ["Si", 0.8333, 0.5, 0.4387], ["Si", 0.0, 0.8333, 0.4387], ["Si", 0.0, 0.3333, 0.4387], ["C", 1.0, 0.5, 0.4249], ["C", 0.1667, 0.8333, 0.4249], ["C", 0.0, 0.0, 0.4249], ["C", 0.1667, 0.3333, 0.4249], ["C", 0.3333, 0.6667, 0.4249], ["C", 0.3333, 0.1667, 0.4249], ["C", 0.5, 0.5, 0.4249], ["C", 0.6667, 0.8333, 0.4249], ["C", 0.5, 1.0, 0.4249], ["C", 0.6667, 0.3333, 0.4249], ["C", 0.8333, 0.6667, 0.4249], ["C", 0.8333, 0.1667, 0.4249], ["Si", 1.0, 0.5, 0.3831], ["Si", 0.1667, 0.8333, 0.3831], ["Si", 0.0, 0.0, 0.3831], ["Si", 0.1667, 0.3333, 0.3831], ["Si", 0.3333, 0.6667, 0.3831], ["Si", 0.3333, 0.1667, 0.3831], ["Si", 0.5, 0.5, 0.3831], ["Si", 0.6667, 0.8333, 0.3831], ["Si", 0.5, 1.0, 0.3831], ["Si", 0.6667, 0.3333, 0.3831], ["Si", 0.8333, 0.6667, 0.3831], ["Si", 0.8333, 0.1667, 0.3831], ["C", 0.1667, 0.6667, 0.3691], ["C", 0.3333, 0.0, 0.3691], ["C", 0.1667, 0.1667, 0.3691], ["C", 0.3333, 0.5, 0.3691], ["C", 0.5, 0.8333, 0.3691], ["C", 0.5, 0.3333, 0.3691], ["C", 0.6667, 0.6667, 0.3691], ["C", 0.8333, 0.0, 0.3691], ["C", 0.6667, 0.1667, 0.3691], ["C", 0.8333, 0.5, 0.3691], ["C", 0.0, 0.8333, 0.3691], ["C", 0.0, 0.3333, 0.3691], ["H", 0.1667, 0.6667, 0.3455], ["H", 0.3333, 0.0, 0.3455], ["H", 0.1667, 0.1667, 0.3455], ["H", 0.3333, 0.5, 0.3455], ["H", 0.5, 0.8333, 0.3455], ["H", 0.5, 0.3333, 0.3455], ["H", 0.6667, 0.6667, 0.3455], ["H", 0.8333, 0.0, 0.3455], ["H", 0.6667, 0.1667, 0.3455], ["H", 0.8333, 0.5, 0.3455], ["H", 0.0, 0.8333, 0.3455], ["H", 0.0, 0.3333, 0.3455], ["Si", 0.9947, 0.496, 0.9986], ["Si", 0.1704, 0.8409, 0.0005], ["Si", 0.9974, 0.9992, 0.0017], ["Si", 0.1633, 0.3341, 0.9982], ["Si", 0.3346, 0.6665, 0.0072], ["Si", 0.3285, 0.1685, 0.002], ["Si", 0.5094, 0.5021, 0.9957], ["Si", 0.6669, 0.8319, 0.9991], ["Si", 0.4948, 0.0002, 0.9984], ["Si", 0.6625, 0.3275, 0.0019], ["Si", 0.8358, 0.6691, 0.9991], ["Si", 0.8321, 0.1647, 0.9986], ["C", 0.1655, 0.667, 0.0123], ["C", 0.3337, 0.0024, 0.0148], ["C", 0.1621, 0.1688, 0.0147], ["C", 0.3365, 0.4994, 0.0117], ["C", 0.5004, 0.8352, 0.0133], ["C", 0.4984, 0.3348, 0.0141], ["C", 0.6682, 0.6672, 0.0134], ["C", 0.8307, 0.9989, 0.0139], ["C", 0.665, 0.1619, 0.0139], ["C", 0.8319, 0.4998, 0.0134], ["C", 0.0014, 0.8333, 0.0146], ["C", 0.9984, 0.3339, 0.0132], ["Si", 0.1658, 0.6665, 0.056], ["Si", 0.3337, 0.0009, 0.0558], ["Si", 0.165, 0.1671, 0.0557], ["Si", 0.3344, 0.4991, 0.0554], ["Si", 0.501, 0.8345, 0.056], ["Si", 0.5001, 0.3345, 0.0554], ["Si", 0.6673, 0.6662, 0.0549], ["Si", 0.8328, 0.9997, 0.0553], ["Si", 0.6662, 0.1653, 0.0553], ["Si", 0.8328, 0.4997, 0.0552], ["Si", 0.0, 0.8335, 0.0558], ["Si", 0.9988, 0.3326, 0.0549], ["C", 0.1667, 0.5, 0.0694], ["C", 0.3333, 0.8333, 0.0694], ["C", 0.1667, 1.0, 0.0694], ["C", 0.3333, 0.3333, 0.0694], ["C", 0.5, 0.6667, 0.0694], ["C", 0.5, 0.1667, 0.0694], ["C", 0.6667, 0.5, 0.0694], ["C", 0.8333, 0.8333, 0.0694], ["C", 0.6667, 1.0, 0.0694], ["C", 0.8333, 0.3333, 0.0694], ["C", 0.0, 0.6667, 0.0694], ["C", 0.0, 0.1667, 0.0694], ["Si", 0.1667, 0.5, 0.1113], ["Si", 0.3333, 0.8333, 0.1113], ["Si", 0.1667, 1.0, 0.1113], ["Si", 0.3333, 0.3333, 0.1113], ["Si", 0.5, 0.6667, 0.1113], ["Si", 0.5, 0.1667, 0.1113], ["Si", 0.6667, 0.5, 0.1113], ["Si", 0.8333, 0.8333, 0.1113], ["Si", 0.6667, 1.0, 0.1113], ["Si", 0.8333, 0.3333, 0.1113], ["Si", 0.0, 0.6667, 0.1113], ["Si", 0.0, 0.1667, 0.1113], ["C", 0.1667, 0.6667, 0.1252], ["C", 0.3333, 0.0, 0.1252], ["C", 0.1667, 0.1667, 0.1252], ["C", 0.3333, 0.5, 0.1252], ["C", 0.5, 0.8333, 0.1252], ["C", 0.5, 0.3333, 0.1252], ["C", 0.6667, 0.6667, 0.1252], ["C", 0.8333, 0.0, 0.1252], ["C", 0.6667, 0.1667, 0.1252], ["C", 0.8333, 0.5, 0.1252], ["C", 0.0, 0.8333, 0.1252], ["C", 0.0, 0.3333, 0.1252], ["Si", 0.1667, 0.6667, 0.167], ["Si", 0.3333, 0.0, 0.167], ["Si", 0.1667, 0.1667, 0.167], ["Si", 0.3333, 0.5, 0.167], ["Si", 0.5, 0.8333, 0.167], ["Si", 0.5, 0.3333, 0.167], ["Si", 0.6667, 0.6667, 0.167], ["Si", 0.8333, 0.0, 0.167], ["Si", 0.6667, 0.1667, 0.167], ["Si", 0.8333, 0.5, 0.167], ["Si", 0.0, 0.8333, 0.167], ["Si", 0.0, 0.3333, 0.167], ["C", 1.0, 0.5, 0.1807], ["C", 0.1667, 0.8333, 0.1807], ["C", 0.0, 0.0, 0.1807], ["C", 0.1667, 0.3333, 0.1807], ["C", 0.3333, 0.6667, 0.1807], ["C", 0.3333, 0.1667, 0.1807], ["C", 0.5, 0.5, 0.1807], ["C", 0.6667, 0.8333, 0.1807], ["C", 0.5, 1.0, 0.1807], ["C", 0.6667, 0.3333, 0.1807], ["C", 0.8333, 0.6667, 0.1807], ["C", 0.8333, 0.1667, 0.1807], ["Si", 1.0, 0.5, 0.2226], ["Si", 0.1667, 0.8333, 0.2226], ["Si", 0.0, 0.0, 0.2226], ["Si", 0.1667, 0.3333, 0.2226], ["Si", 0.3333, 0.6667, 0.2226], ["Si", 0.3333, 0.1667, 0.2226], ["Si", 0.5, 0.5, 0.2226], ["Si", 0.6667, 0.8333, 0.2226], ["Si", 0.5, 1.0, 0.2226], ["Si", 0.6667, 0.3333, 0.2226], ["Si", 0.8333, 0.6667, 0.2226], ["Si", 0.8333, 0.1667, 0.2226], ["C", 0.1667, 0.6667, 0.2365], ["C", 0.3333, 0.0, 0.2365], ["C", 0.1667, 0.1667, 0.2365], ["C", 0.3333, 0.5, 0.2365], ["C", 0.5, 0.8333, 0.2365], ["C", 0.5, 0.3333, 0.2365], ["C", 0.6667, 0.6667, 0.2365], ["C", 0.8333, 0.0, 0.2365], ["C", 0.6667, 0.1667, 0.2365], ["C", 0.8333, 0.5, 0.2365], ["C", 0.0, 0.8333, 0.2365], ["C", 0.0, 0.3333, 0.2365], ["H", 0.1667, 0.6667, 0.2602], ["H", 0.3333, 0.0, 0.2602], ["H", 0.1667, 0.1667, 0.2602], ["H", 0.3333, 0.5, 0.2602], ["H", 0.5, 0.8333, 0.2602], ["H", 0.5, 0.3333, 0.2602], ["H", 0.6667, 0.6667, 0.2602], ["H", 0.8333, 0.0, 0.2602], ["H", 0.6667, 0.1667, 0.2602], ["H", 0.8333, 0.5, 0.2602], ["H", 0.0, 0.8333, 0.2602], ["H", 0.0, 0.3333, 0.2602], ["O", 0.0077, 0.9567, 0.8031], ["N", 0.8514, 0.6852, 0.9603], ["O", 0.1483, 0.9262, 0.7433], ["O", 0.2974, 0.9246, 0.6896], ["Al", 0.2767, 0.7832, 0.8389], ["N", 0.0137, 0.6486, 0.9103], ["Al", 0.3839, 0.8473, 0.6659], ["Al", 0.9724, 0.8312, 0.7287], ["O", 0.7152, 0.1315, 0.7857], ["O", 0.8797, 0.9187, 0.7382], ["O", 0.5772, 0.3998, 0.7417], ["N", 0.5176, 0.0088, 0.6439], ["O", 0.852, 0.1707, 0.9011], ["O", 0.9427, 0.2879, 0.6867], ["Al", 0.609, 0.1426, 0.8305], ["O", 0.251, 0.4922, 0.889], ["Al", 0.344, 0.3291, 0.6657], ["Al", 0.9257, 0.5491, 0.7267], ["N", 0.6833, 0.3408, 0.6427], ["N", 0.8627, 0.6545, 0.7469], ["O", 0.5837, 0.4863, 0.8664], ["O", 0.606, 0.2176, 0.8646], ["O", 0.8965, 0.3116, 0.8476], ["Al", 0.2697, 0.386, 0.7983], ["Al", 0.0186, 0.4141, 0.8199], ["O", 0.2337, 0.102, 0.8394], ["O", 0.1651, 0.5713, 0.8355], ["Al", 0.537, 0.974, 0.7807], ["Al", 0.5088, 0.6561, 0.6949], ["La", 0.9477, 0.7032, 0.7997], ["O", 0.087, 0.3046, 0.8081], ["N", 0.4219, 0.9401, 0.7485], ["O", 0.9991, 0.8367, 0.6864], ["Al", 0.1776, 0.9962, 0.6689], ["N", 0.337, 0.1553, 0.6461], ["O", 0.6525, 0.311, 0.9665], ["Al", 0.5489, 0.9992, 0.7175], ["O", 0.6795, 0.7567, 0.8428], ["O", 0.69, 0.8501, 0.6392], ["Al", 0.2468, 0.8502, 0.7279], ["Al", 0.2974, 0.053, 0.9382], ["O", 0.8344, 0.1599, 0.9628], ["N", 0.453, 0.1936, 0.919], ["O", 0.3859, 0.4743, 0.8292], ["O", 0.4759, 0.9888, 0.9627], ["O", 0.2511, 0.8185, 0.8762], ["O", 0.3618, 0.479, 0.6908], ["Al", 0.8531, 0.1444, 0.8633], ["O", 0.6056, 0.5994, 0.7878], ["O", 0.1605, 0.3413, 0.9625], ["O", 0.6579, 0.819, 0.9635], ["O", 0.5174, 0.3405, 0.6852], ["Al", 0.8833, 0.5511, 0.9394], ["O", 0.1866, 0.8153, 0.8104], ["Al", 0.0926, 0.8205, 0.8882], ["O", 0.8038, 0.3526, 0.7399], ["Al", 0.6745, 0.9879, 0.6609], ["Al", 0.5891, 0.8501, 0.8324], ["O", 0.7249, 0.4323, 0.9195], ["O", 0.1737, 0.8571, 0.964], ["La", 0.2918, 0.0551, 0.7905], ["Al", 0.6863, 0.6927, 0.9434], ["O", 0.3125, 0.1677, 0.9669], ["O", 0.996, 0.2458, 0.7417], ["O", 0.9175, 0.4471, 0.7939], ["Al", 0.8317, 0.8341, 0.6634], ["O", 0.9283, 0.0267, 0.862], ["La", 0.4092, 0.254, 0.8725], ["O", 0.9952, 0.994, 0.6419], ["O", 0.7188, 0.0306, 0.7326], ["N", 0.966, 0.7988, 0.8587], ["N", 0.5386, 0.5098, 0.958], ["N", 0.1296, 0.9705, 0.9152], ["N", 0.8321, 0.5021, 0.6894], ["O", 0.112, 0.6666, 0.7195], ["O", 0.8369, 0.6739, 0.6412], ["O", 0.2644, 0.2499, 0.7758], ["Al", 0.7461, 0.3142, 0.781], ["O", 0.4201, 0.7421, 0.8479], ["Al", 0.6665, 0.5135, 0.6673], ["La", 0.912, 0.0789, 0.7794], ["O", 0.3303, 0.6946, 0.6431], ["Al", 0.4975, 0.6674, 0.7731], ["Al", 0.0175, 0.8513, 0.9457], ["O", 0.5762, 0.6933, 0.7367], ["Al", 0.526, 0.1842, 0.6622], ["N", 0.6346, 0.1732, 0.6962], ["Al", 0.843, 0.2186, 0.721], ["Al", 0.6043, 0.5645, 0.8301], ["Al", 0.5549, 0.3607, 0.9411], ["Al", 0.0481, 0.9819, 0.8415], ["O", 0.6917, 0.0318, 0.8435], ["O", 0.9902, 0.5154, 0.643], ["O", 0.9923, 0.9857, 0.9655], ["Al", 0.0041, 0.1681, 0.6672], ["O", 0.5874, 0.2557, 0.8028], ["O", 0.4587, 0.975, 0.8166], ["La", 0.0256, 0.1623, 0.9298], ["N", 0.53, 0.8487, 0.6911], ["La", 0.6497, 0.1452, 0.9266], ["La", 0.2143, 0.6368, 0.919], ["La", 0.2324, 0.3335, 0.7315], ["Al", 0.6448, 0.3393, 0.7135], ["Al", 0.6681, 0.5806, 0.7514], ["O", 0.5025, 0.4815, 0.6421], ["O", 0.7562, 0.5427, 0.8243], ["Al", 0.7297, 0.8778, 0.7161], ["O", 0.1398, 0.8225, 0.6429], ["N", 0.6903, 0.6901, 0.6868], ["Al", 0.9807, 0.6671, 0.6653], ["O", 0.163, 0.1615, 0.6867], ["O", 0.7531, 0.7741, 0.9086], ["O", 0.833, 0.9943, 0.6828], ["O", 0.5728, 0.834, 0.7921], ["O", 0.8322, 0.1539, 0.6411], ["Al", 0.3066, 0.5518, 0.8532], ["La", 0.8059, 0.4795, 0.869], ["Al", 0.8142, 0.8194, 0.8723], ["O", 0.9916, 0.5052, 0.9625], ["O", 0.3202, 0.5269, 0.7715], ["O", 0.1621, 0.3097, 0.6435], ["Al", 0.8439, 0.3598, 0.6652]]}, "definitions": "The barrier for holes is the channel's valence edge less the insulator's, and that for electrons is the insulator's conduction edge less the channel's. By our own rule, the glass's valence edge passes over one filled level for every 20 anions, which in oxides usually puts it 0.2 to 0.7 eV under the highest, and with nitrogen can put it further. Its conduction edge passes over up to as many empty levels that are spread over fewer than ten atoms.", "run_times": ["r²SCAN and HSE06 on the channel's crystal (8 atoms): 8 s on 16 vCPUs (Intel Xeon).", "melt, quench and vibrations of the glass with PET-MAD, 6 runs (118 atoms): 2,097 to 2,229 s each on 4 vCPUs (AMD EPYC).", "r²SCAN relaxation of the glass in the DFT code, 6 runs (118 atoms): 132 to 334 s each on 16 vCPUs (Intel Xeon).", "levels of the glass in the DFT code, once with HSE06 and twice with dielectric-dependent PBE0, 6 runs (118 atoms): 230 to 458 s each on 16 vCPUs (AMD EPYC, Intel Xeon).", "melt and quench of the insulator on the channel with PET-MAD, 10 runs (290 atoms): 1,246 to 1,820 s each on 16 vCPUs (AMD EPYC).", "r²SCAN relaxation of the stack in the DFT code, 10 runs (386 atoms): 142 to 426 s each on 16 vCPUs (AMD EPYC, Intel Xeon)."]}